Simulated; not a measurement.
{"formula": "K3NpV2Se6", "space_group": "C2/m", "property": "relaxed structure and formation energy", "method": {"name": "r²SCAN+rVV10", "program": "dft", "known_error": "On compounds of Pa to Cm in our tests, with or without rVV10, it missed over 50 measured formation enthalpies by 0.07 to 0.08 eV per atom and 147 volumes by 2.2% on average."}, "notes": ["A learned potential took the relaxation's first steps, and DFT finished it. No distortion of lower symmetry was looked for, except any that an order of spins or orbitals brings, so the crystal may be unstable against one.", "The values with spin–orbit coupling rest on a further run, with no atom moved and the spins started along c. All the others leave it out. With Pa to Cm we haven't tested the coupling's effect on the formation energy against measurement, and it can differ much between functionals and between programs.", "The hull is built from a list of measured and predicted phases of these elements, in the same method. Most of those were relaxed by a learned potential and then loosely by DFT, which in a few left the potential's cell as it was.", "In our tests the cohesive energies of 22 transition metals missed by 0.4 eV per atom on average, and a compound carries its elements' errors in proportion.", "In our tests the cohesive energies of Th to Cm missed by up to 1 eV per atom.", "The states at the Fermi level are averaged over about 0.1 eV.", "A label such as K1 counts that element's sites, in the structure's order.", "The formation energy is relative to bcc K, α-Np, bcc V and trigonal Se.", "Our list of phases has no other structure of this formula, so none was compared.", "A partly filled 5f shell has several states in r²SCAN, and a calculation can end in one that is up to 0.1 eV per atom above the lowest, with another gap and another ranking of the magnetic orders.", "The moments on neptunium are the spins alone, without the orbital moment, which opposes the spin and is usually as large or larger. The real moments on neptunium, and their order, may be quite different, or they may vanish.", "Neptunium has no stable isotope, so this crystal is radioactive.", "Without a U, r²SCAN+rVV10 can turn an insulating sulfide or selenide with moments into a metal, as r²SCAN did GaV₄S₈ in our tests, though most such metals had no gap in HSE06 either.", "r²SCAN+rVV10 can give a metal moments that are too large, or that the real one lacks, and can choose the wrong order."], "caution": "Some of these results are doubtful; see the notes after them.", "values": {"formation_energy_eV_per_atom": -1.39, "energy_above_hull_meV_per_atom": 6, "cohesive_energy_eV_per_atom": 4.2, "band_gap_eV": 0.0, "states_at_fermi_level_per_eV_per_atom": 0.61, "unenhanced_sommerfeld_coefficient_mJ_per_K2_per_mol_of_atoms": 1.44, "density_g_per_cm3": 5.06, "volume_Å3_per_atom": 25.43, "magnetic_order": "ferromagnetic", "kind_of_order_is_decided_in_this_method": false, "net_moment_μB_per_formula_unit": 8.0, "formation_energy_with_spin_orbit_eV_per_atom": -1.385, "band_gap_with_spin_orbit_eV": 0.0, "states_at_fermi_level_with_spin_orbit_per_eV_per_atom": 0.6, "dimensions_of_bonding": 3, "is_polar": false, "nearest_neighbours_Å": {"V–Se": 2.65, "Np–Se": 2.82, "K–Se": 3.15}, "neighbours": {"K1": "6 Se (2 at 3.15 and 4 at 3.28 Å)", "K2": "6 Se (2 at 3.17, 2 at 3.26 and 2 at 3.29 Å)", "Np": "6 Se (2 at 2.82 and 4 at 2.83 Å) [NpSe₆ octahedron, angles 84 to 96°]", "V": "6 Se (4 at 2.65 and 2 at 2.66 Å) [VSe₆ octahedron, angles 83 to 93°]", "Se1": "2 V at 2.65 Å, 1 Np at 2.82 Å and 3 K (1 at 3.15 and 2 at 3.26 Å)", "Se2": "2 V at 2.65 and 2.66 Å, 1 Np at 2.83 Å and 3 K (1 at 3.17, 1 at 3.28 and 1 at 3.29 Å)"}, "shortest_distances_of_other_pairs_Å": {"K–K": 3.86, "V–V": 3.96, "Np–V": 3.96}, "lowest_mixture_of_other_formulas": [{"formula": "K3VSe4", "space_group": "Pnma", "share_of_atoms": 0.444, "formation_energy_eV_per_atom": -1.254, "structure_is_from": "Alexandria"}, {"formula": "KNpSe2", "space_group": "R-3m", "share_of_atoms": 0.333, "formation_energy_eV_per_atom": -1.807, "structure_is_from": "Alexandria"}, {"formula": "VSe", "space_group": "P6_3/mmc", "share_of_atoms": 0.222, "formation_energy_eV_per_atom": -1.064, "structure_is_from": "the Materials Project"}], "energy_above_that_mixture_meV_per_atom": 6}, "structure": {"cell": {"a": 6.863, "b": 11.888, "c": 7.827, "beta": 107.09}, "sites": [["K", "2a", 0, 0, 0], ["K", "4g", 0, 0.3378, 0], ["Np", "2d", 0, 0.5, 0.5], ["V", "4h", 0, 0.1671, 0.5], ["Se", "4i", 0.2108, 0, 0.6924], ["Se", "8j", 0.2416, 0.3234, 0.6943]], "relaxed_in": "r²SCAN+rVV10", "before_relaxation": {"source": "a calculated one from the Alexandria database", "space_group": "C2/m", "cell": {"a": 6.855, "b": 11.876, "c": 7.96, "beta": 106.76}, "sites": [["K", "2a", 0, 0, 0], ["K", "4g", 0, 0.3378, 0], ["Np", "2d", 0, 0.5, 0.5], ["V", "4h", 0, 0.1672, 0.5], ["Se", "4i", 0.2074, 0, 0.6897], ["Se", "8j", 0.2419, 0.3221, 0.6914]]}}, "notes_on_the_results": {"notes": ["Through its 6 Se, Np shares edges with 6 V. Through its 6 Se, V shares edges with 3 Np and 3 V. That count leaves out K.", "The magnetic order is undecided, since the lowest states are too close to rank with confidence.", "Its Fermi level lies about 0.1 eV below a gap of about 0.7 eV, with 1 hole between them for every 12 atoms. r²SCAN puts the filled 5f levels of neptunium too high and the empty ones too low, which can close a gap, and then makes its magnetic order unreliable."]}, "run_times": {"relaxation_and_ground_state": ["The learned potential PET-OMat, first guess at the structure, which DFT may not use (12 atoms): 9 s on 4 vCPUs (Intel Xeon).", "r²SCAN+rVV10 single point (12 atoms, 40 k-points, spin-polarised): 2.1 min on 4 vCPUs (Intel Xeon).", "r²SCAN+rVV10 single point, 17 runs (spin-polarised): from 36 s (12 atoms, 180 k-points, light settings) to 6.7 min (24 atoms, 147 k-points) on 16 vCPUs, summing to 37 min.", "r²SCAN+rVV10 relaxation (12 atoms, 180 k-points, spin-polarised, 6 steps): 5.5 min on 16 vCPUs (Intel Xeon).", "r²SCAN+rVV10 single point with band energies, 2 runs (12 atoms, 294 k-points, spin-polarised): 3.1 min (bands at 227 k-points) and 3.4 min (bands at 39 k-points) on 16 vCPUs (Intel Xeon).", "r²SCAN+rVV10 single point with density of states (12 atoms, 80 k-points, 640-point k-mesh for the density of states, spin-polarised): 2.0 min on 16 vCPUs (Intel Xeon).", "r²SCAN+rVV10+SOC single point with density of states (12 atoms, 80 k-points, 640-point k-mesh for the density of states): 10 min on 16 vCPUs (Intel Xeon).", "Together these used 16 vCPU-hours."]}}